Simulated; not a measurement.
{"formula": "NiPt2Ag", "space_group": "R3m", "property": "magnetocrystalline anisotropy and orbital moments", "method": {"name": "r²SCAN with spin–orbit coupling, in the projected form, by second variation, summed by tetrahedra", "program": "dft", "known_error": "On 20 ferromagnetic metals in our tests, given their measured structures and orders, it had the measured easy direction for 16 and the anisotropy constant within a factor of two for 10, but another order can reverse its sign. r²SCAN has no unique form for spins that can tilt. On 60 random magnets with small cells, in the DFT code but with smearing, older PAW data and coarser k-meshes, the spin–orbit part in its multicollinear form, which we trust less, differed from the projected form's by a median of 21%, and had the other sign for 6. In the projected form, second variation came within 10% of self-consistent runs for 56 of the 58 of those that had both."}, "notes": ["The anisotropy field is 2K/M, the magnetic hardness is √(K/μ₀M²), and the bound on the energy product is for a coercivity as large as that field.", "With so heavy an element, second variation can be a third off a self-consistent result.", "The anisotropy is for 0 K, and includes the dipolar energy. We haven't tested the orbital moments against measurements.", "An element's sites are numbered as they come in the structure.", "The remaining notes are on the crystal's structure and ground state.", "r²SCAN can give a metal moments that are too large, or that the real one lacks, and can choose the wrong order."], "structure": {"cell": {"a": 2.762, "c": 26.887}, "sites": [["Ni", "3a", 0, 0, 0], ["Pt", "3a", 0, 0, 0.4092], ["Pt", "3a", 0, 0, 0.5907], ["Ag", "3a", 0, 0, 0.8331]], "relaxed_in": "r²SCAN", "starting_structure": "a calculated one from the Alexandria database"}, "values": {"anisotropy_constant_MJ_per_m3": 1.95, "anisotropy_energy_meV_per_magnetic_atom": 0.72, "easy_axis": "c", "direction_is_clear_of_the_k_point_error": true, "anisotropy_field_T": 18, "magnetic_hardness_parameter": 5.83, "bound_on_the_energy_product_kJ_per_m3": 14, "spin_magnetisation_T": 0.27, "orbital_moments_μB": {"spins along c": {"Ni": 0.044, "Pt1": 0.029, "Pt2": 0.03}, "spins along a": {"Ni": 0.008, "Pt1": 0.058, "Pt2": 0.059}}}, "ground_state": {"method": "r²SCAN", "program": "dft", "energy_above_hull_meV_per_atom": 26, "magnetic_order": "ferromagnetic"}, "notes_on_the_results": {"notes": ["Spin–orbit coupling is added to the collinear state by second variation. In r²SCAN the spin moments within atomic spheres are Ni 1.12, Pt1 0.17, Pt2 0.17 μB.", "The easy axis is c. Spins at right angles to it, along a, cost 0.72 meV per magnetic atom more, so K = 1.95 MJ/m³, to within about 0.40 from the k-points and how they are summed.", "In meV per magnetic atom, the energy along a less that along c is made of +0.77 from spin–orbit coupling in second variation with smearing, −0.03 from removing the smearing and −0.01 from the dipolar fields between the atoms (without a sample's shape). Half the change in each element's spin–orbit energy is Ni +0.44, Pt +0.19, Ag −0.04. That splits what two elements cause together equally between them, and would add up to the first part if second order were exact.", "Orbital moments are means over a site's atoms, projected on orthogonalised (Löwdin) atomic orbitals, in second variation, and positive where parallel to the atom's spin.", "The dipolar part is summed over the spin density of the run without spin–orbit coupling. It leaves out each atom's field on itself, taking an atom to be all the points that lie nearest to it.", "In its projected form, r²SCAN sees the spin density only along the direction that is being tested, so a tilt of the spins away from that direction has no exchange field.", "The finest k-mesh has 21,168 points. The directions' energies are summed on it by tetrahedra, which have no smearing but converge more slowly with the k-mesh. The density, the spin and orbital moments and the elements' shares have a Gaussian smearing of 0.1 eV. The PAW data and the cutoff, of 627 eV, are the defaults of the DFT code."]}, "run_times": {"this_property": ["r²SCAN single point (4 atoms, 784 k-points, spin-polarised): 20 s on 4 vCPUs (Intel Xeon).", "NumPy and SciPy, dipolar sum over the spin density: 2 s on 4 vCPUs (Intel Xeon).", "r²SCAN single point with force-theorem magnetic anisotropy, continued from the converged state, 2 runs (4 atoms, 784 k-points, spin-polarised): 2.4 min (6,272-point k-mesh for the non-self-consistent bands) and 5.5 min (21,168-point k-mesh for the non-self-consistent bands) on 4 vCPUs (Intel Xeon).", "Together these used 33 vCPU-minutes."]}}